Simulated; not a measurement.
{"formula": "NaTl2Ni2F7", "space_group": "I4/mmm", "property": "band gap", "method": {"name": "HSE06, without phonons or spin–orbit coupling, but for the values that name the coupling", "program": "dft", "known_error": "In our tests on 44 magnetic insulators of 3d metals, HSE06 missed the measured gap, mostly an edge of absorption, by 0.7 eV on average, and was usually too wide."}, "notes": ["Whether the gap is direct is judged in the zone of the magnetic cell, which is twice as large as the crystal's primitive cell and folds its bands.", "Excitations within a partly filled d shell can absorb light far below this gap.", "That is with the moments along c, and is only an estimate, since a magnet's band edges may be other states in the two methods.", "The remaining notes are on the crystal's structure and ground state.", "r²SCAN+U can choose the wrong magnetic order, or give one to a crystal that really has none."], "values": {"band_gap_eV": 4.8, "gap_type": "direct", "least_direct_gap_eV": 4.8, "band_gap_with_spin_orbit_eV": 4.59, "sizes_of_the_largest_moments_within_atomic_spheres_μB": {"Ni": 1.74}}, "structure": {"cell": {"a": 3.999, "c": 21.936}, "sites": [["Na", "2a", 0, 0, 0], ["Tl", "4e", 0, 0, 0.1837], ["Ni", "4e", 0, 0, 0.4106], ["F", "2b", 0, 0, 0.5], ["F", "4e", 0, 0, 0.3198], ["F", "8g", 0, 0.5, 0.0861]], "relaxed_in": "r²SCAN+U (U = 2.4 eV on Ni)", "starting_structure": "a calculated one from the Alexandria database"}, "ground_state": {"method": "r²SCAN+U", "program": "dft", "energy_above_hull_meV_per_atom": 28, "band_gap_eV": 4.07, "band_gap_with_spin_orbit_eV": 3.86, "magnetic_order": "antiferromagnetic"}, "notes_on_the_results": {"notes": ["The gap with spin–orbit coupling is HSE06's, less the 0.21 eV that the coupling takes from the gap in r²SCAN+U on this structure."]}, "run_times": {"this_property": ["HSE06 single point with band energies (24 atoms, 20 k-points, bands at 6 k-points, spin-polarised): 75 s on 16 vCPUs (Intel Xeon)."]}}